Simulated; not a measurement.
{"material": "amorphous Y₉₀Hf₅Ta₅ oxide", "family": "amorphous high-κ oxides", "design": {"base": "Y", "second": "Ta", "second_percent": 5, "third": "Hf", "third_percent": 5, "fourth": null, "fourth_percent": 0, "nitrogen": 0}, "nominal_atomic_percent": {"Hf": 1.94, "O": 61.17, "Ta": 1.94, "Y": 34.95}, "method": "One cell of this glass, which learned potentials quenched from the melt and DFT then relaxed. One cell's values scatter about the glass's. Springs kept the hot anions from pairing. So fast a quench leaves more disorder than a real glass has, and the composition may really crystallise or unmix. VASP then calculated the cells in r²SCAN+rVV10 at one k-point, without spin. A cell counts as relaxed if no force is over 0.15 eV/Å. A learned potential proposes how the ions follow a strain or a field, and directions in which it slides are pinned. That can leave one cell's modulus a fifth too high. The moduli are Voigt's averages, an upper bound. Neighbours are counted within 1.32 times the cation's usual distance to its three nearest anions, and their means are over the cations. The mean bond length averages each kind of bond's median. The formation energy is from the elements' crystals and molecules, whose runs had their own cutoff and k-meshes, with no correction. The electrons' responses are plain r²SCAN's. The spectrum is of independent electrons on a finer mesh, with the empty bands raised by HSE06's shift. Tauc's line is fitted where α is 30,000 to 200,000 per cm, and no gap is given where it ends well below the cells' lowest transitions. The index is at 633 nm, from ε∞ in a finite field, with that spectrum's dispersion.", "check_against_measurements": {"summary": "Against measurements on dense films and bulk glasses of oxides and oxynitrides, this method's mean error, and its root-mean-square error in a change, were: density 1% low and 5% (45 cases); Young's modulus 18% low and 21% (29 cases); index 1% high and 3% (34 cases); dielectric constant κ 3% low and 37% (76 cases); Tauc gap 13% low and 23% (31 cases, and 1 with no value). Over amorphous materials of all sorts, they were 1% high and 2% for 50 bond lengths, and 1% high and 13% for 53 coordination numbers. No formation energy or thermal conductivity was compared.", "properties": {"density": {"bar": "met", "least_change_taken_as_resolved": "12%"}, "Young's modulus": {"bar": "missed, with an error in a change of 21% (23% among films), against a bar of 11% and 64% for predicting no change", "least_change_taken_as_resolved": "26%"}, "refractive index": {"bar": "missed, with an error in a change of 4.1% among films, against a bar of 3.5% and 19% for predicting no change", "least_change_taken_as_resolved": "7%"}, "dielectric constant κ": {"bar": "missed, with an error in a change of 37% (45% among films), against a bar of 15% and 90% for predicting no change", "least_change_taken_as_resolved": "57%"}, "Tauc gap": {"bar": "missed, with an error in a change of 23%, against a bar of 9% and 39% for predicting no change", "least_change_taken_as_resolved": "26%"}, "mean bond length": {"bar": "missed, with an error in a change of 2.7% among films, against a bar of 2% and 22% for predicting no change", "least_change_taken_as_resolved": "4%"}, "mean coordination number": {"bar": "missed, with an error in a change of 13% (15% among films), against a bar of 10% and 69% for predicting no change", "least_change_taken_as_resolved": "17%"}}}, "atoms_in_the_cell": {"Hf": 2, "O": 60, "Ta": 2, "Y": 34}, "density_g_per_cm3": 5.629, "youngs_modulus_gpa": 111.256, "mean_coordination": 6.158, "mean_bond_length_angstrom": 2.258, "formation_energy_ev_per_atom": -3.761, "static_dielectric_constant": 19.945, "refractive_index": 2.015, "tauc_gap_ev": 5.098, "bulk_modulus_gpa": 99.673, "shear_modulus_gpa": 42.336, "electronic_dielectric_constant": 3.939, "hse06_gap_between_levels_at_gamma_ev": 5.054, "failures": [], "structure_from_the_learned_potential": {"cubic_cell_side_angstrom": 11.161, "positions_angstrom": {"Hf": [[1.311, 9.911, 9.43], [7.91, 2.28, 4.162]], "O": [[2.154, 3.699, 7.311], [5.468, 8.517, 7.598], [0.167, 1.109, 2.224], [10.716, 4.063, 0.992], [7.972, 8.169, 8.973], [3.369, 7.285, 1.354], [10.238, 6.424, 4.663], [1.304, 7.973, 8.403], [5.458, 1.769, 0.605], [5.938, 2.959, 3.794], [7.9, 3.939, 0.946], [7.724, 10.302, 7.477], [1.722, 6.348, 6.023], [4.645, 6.919, 4.476], [10.258, 9.439, 4.603], [6.98, 8.858, 5.135], [7.129, 6.419, 6.799], [4.791, 10.806, 5.812], [8.632, 10.751, 0.342], [9.613, 3.239, 3.392], [9.207, 8.057, 6.548], [2.714, 4.235, 1.577], [2.994, 9.969, 8.198], [7.035, 1.338, 5.692], [3.189, 3.241, 10.123], [1.424, 0.795, 9.522], [10.637, 10.263, 8.341], [2.663, 9.028, 5.357], [7.512, 6.064, 3.508], [1.017, 9.47, 2.659], [9.109, 2.233, 10.384], [7.798, 1.144, 2.45], [9.591, 8.261, 2.15], [1.601, 6.023, 10.796], [8.095, 3.929, 5.515], [2.802, 1.489, 1.058], [6.829, 1.33, 8.935], [2.903, 1.204, 4.221], [1.155, 6.669, 2.843], [5.058, 4.952, 1.854], [5.533, 6.908, 10.811], [0.372, 3.7, 9.504], [5.637, 3.642, 6.658], [4.551, 10.181, 2.405], [3.566, 4.298, 4.906], [5.548, 4.439, 9.822], [0.642, 0.797, 6.13], [8.397, 6.35, 10.899], [1.157, 4.071, 3.879], [9.502, 1.547, 7.615], [8.027, 4.341, 8.747], [10.334, 5.908, 8.382], [10.911, 8.76, 10.583], [11.113, 3.8, 6.146], [9.504, 0.857, 4.454], [6.75, 8.776, 1.363], [2.425, 9.682, 11.131], [5.226, 10.536, 10.325], [4.047, 1.435, 7.725], [3.559, 5.955, 8.473]], "Ta": [[7.326, 8.43, 7.011], [1.801, 4.533, 5.63]], "Y": [[6.94, 5.862, 1.431], [8.63, 8.498, 0.224], [3.267, 7.844, 7.322], [2.636, 11.058, 6.258], [8.632, 7.822, 4.081], [5.515, 10.841, 8.033], [10.659, 5.129, 2.899], [10.197, 8.051, 8.531], [9.628, 4.578, 10.239], [2.457, 11.081, 2.419], [1.424, 3.122, 0.28], [4.165, 3.73, 8.22], [9.699, 10.851, 6.269], [3.609, 0.991, 10.272], [9.417, 5.419, 6.423], [1.241, 7.861, 0.924], [8.827, 0.314, 9.371], [4.889, 1.901, 5.438], [7.619, 2.712, 7.333], [6.055, 5.182, 5.031], [0.416, 2.193, 7.953], [6.844, 2.906, 10.533], [4.355, 2.87, 2.142], [4.883, 9.11, 4.379], [3.825, 5.455, 11.021], [3.253, 5.874, 3.015], [0.801, 8.061, 4.479], [10.157, 10.43, 2.676], [0.187, 2.058, 4.303], [1.343, 5.589, 8.759], [4.664, 8.742, 0.413], [6.52, 11.044, 1.244], [9.424, 2.249, 1.367], [6.788, 6.175, 9.158]]}}, "structure_relaxed_by_dft": {"cubic_cell_side_angstrom": 11.152, "positions_angstrom": {"Hf": [[1.31, 9.9, 9.429], [7.913, 2.27, 4.163]], "O": [[2.172, 3.67, 7.299], [5.458, 8.508, 7.554], [0.166, 1.113, 2.209], [10.715, 4.059, 0.988], [7.965, 8.171, 8.962], [3.358, 7.281, 1.37], [10.229, 6.425, 4.655], [1.298, 7.97, 8.377], [5.462, 1.768, 0.605], [5.944, 2.949, 3.787], [7.899, 3.94, 0.941], [7.724, 10.292, 7.47], [1.742, 6.336, 6.005], [4.64, 6.916, 4.503], [10.228, 9.435, 4.584], [6.986, 8.871, 5.122], [7.142, 6.405, 6.784], [4.774, 10.811, 5.799], [8.61, 10.733, 0.33], [9.608, 3.243, 3.387], [9.213, 8.039, 6.54], [2.703, 4.237, 1.575], [3.002, 9.961, 8.202], [7.023, 1.327, 5.691], [3.193, 3.237, 10.125], [1.424, 0.795, 9.523], [10.634, 10.257, 8.325], [2.653, 9.033, 5.35], [7.525, 6.042, 3.499], [1.004, 9.469, 2.657], [9.123, 2.228, 10.369], [7.806, 1.13, 2.448], [9.603, 8.235, 2.132], [1.589, 6.05, 10.774], [8.089, 3.916, 5.508], [2.813, 1.489, 1.069], [6.825, 1.324, 8.934], [2.86, 1.214, 4.234], [1.146, 6.67, 2.844], [5.047, 4.963, 1.889], [5.53, 6.914, 10.812], [0.386, 3.7, 9.493], [5.633, 3.643, 6.655], [4.549, 10.194, 2.409], [3.571, 4.264, 4.879], [5.546, 4.446, 9.846], [0.634, 0.798, 6.126], [8.389, 6.346, 10.883], [1.139, 4.081, 3.87], [9.489, 1.551, 7.601], [8.006, 4.323, 8.752], [10.322, 5.901, 8.375], [10.9, 8.772, 10.573], [11.112, 3.791, 6.147], [9.505, 0.864, 4.445], [6.753, 8.754, 1.405], [2.429, 9.679, 11.131], [5.233, 10.515, 10.328], [4.054, 1.431, 7.736], [3.561, 5.95, 8.466]], "Ta": [[7.327, 8.42, 7.001], [1.804, 4.513, 5.623]], "Y": [[6.927, 5.859, 1.43], [8.615, 8.49, 0.216], [3.265, 7.836, 7.295], [2.625, 11.054, 6.267], [8.623, 7.818, 4.064], [5.512, 10.826, 8.024], [10.628, 5.139, 2.885], [10.196, 8.046, 8.524], [9.629, 4.572, 10.227], [2.448, 11.07, 2.424], [1.419, 3.093, 0.282], [4.17, 3.734, 8.229], [9.68, 10.846, 6.258], [3.616, 0.982, 10.27], [9.41, 5.416, 6.415], [1.23, 7.86, 0.935], [8.826, 0.312, 9.36], [4.872, 1.914, 5.435], [7.606, 2.705, 7.323], [6.059, 5.167, 5.017], [0.414, 2.188, 7.948], [6.846, 2.905, 10.521], [4.352, 2.869, 2.144], [4.887, 9.108, 4.386], [3.806, 5.458, 11.025], [3.239, 5.864, 3.032], [0.788, 8.064, 4.475], [10.136, 10.428, 2.659], [0.205, 2.057, 4.296], [1.343, 5.586, 8.739], [4.656, 8.736, 0.438], [6.508, 11.031, 1.247], [9.415, 2.253, 1.366], [6.782, 6.174, 9.153]]}}, "run_times": ["melt and quench on the learned potential PET-MAD-S 1.6 (with VASP's single points, to correct its pressure), 6 runs (98 to 103 atoms): 4,434 to 15,657 s each on 4 vCPUs (AMD EPYC).", "r²SCAN+rVV10 relaxation in VASP, 6 runs (98 to 103 atoms): 269 to 985 s each on 16 vCPUs (AMD EPYC, Intel Xeon).", "r²SCAN response to a field in VASP, 4 runs (98 to 103 atoms): 2,258 to 3,347 s each on 16 vCPUs (AMD EPYC).", "r²SCAN+rVV10 force constants in VASP, 4 runs (98 to 103 atoms): 551 to 1,050 s each on 16 vCPUs (AMD EPYC, Intel Xeon).", "r²SCAN+rVV10 elastic constants in VASP, 6 runs (98 to 103 atoms): 718 to 1,918 s each on 16 vCPUs (AMD EPYC).", "HSE06 levels in VASP, 4 runs (98 to 103 atoms): 278 to 460 s each on 16 vCPUs (AMD EPYC).", "r²SCAN optical spectrum in VASP, 4 runs (98 to 103 atoms): 836 to 1,218 s each on 16 vCPUs (AMD EPYC, Intel Xeon)."]}